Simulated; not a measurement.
{"formula": "Ga3Ge", "space_group": "Fm-3m", "property": "plasma frequency and Fermi velocity", "method": {"name": "r²SCAN", "program": "The DFT code and BoltzTraP2 26.3.1", "known_error": "In our tests on 28 metals, its plasma frequencies missed the measured ones by 13% in the median and were mostly too high, most of all in the magnets Fe and FeSn, at 1.7 and 2.6 times the measured."}, "notes": ["BoltzTraP2 interpolated the bands from 1540 irreducible k-points. The sums over the Fermi surface are at 300 K, without spin–orbit coupling. The plasma frequency is Drude's, unscreened. All electrons are taken to have one mean free path λ, which isn't calculated. Correlations that make electrons heavier are left out."], "caution": "The crystal's structure or ground state is in some doubt; see the notes after the results.", "structure": {"cell": {"a": 6.646}, "sites": [["Ga", "4a", 0, 0, 0], ["Ga", "8c", 0.25, 0.25, 0.25], ["Ge", "4b", 0.5, 0.5, 0.5]], "relaxed_in": "r²SCAN", "starting_structure": "a calculated one from the Alexandria database"}, "values": {"plasma_frequency_eV": 11.92, "rms_fermi_velocity_1e5_m_per_s": 15.7, "resistivity_times_mean_free_path_1e-16_ohm_m2": 5.67}, "ground_state": {"method": "r²SCAN", "program": "dft", "energy_above_hull_meV_per_atom": 270, "magnetic_order": "none"}, "notes_on_the_results": {"notes": ["On their own k-mesh, these sums have 0.41 states per eV and atom at the Fermi level.", "The remaining notes are on the crystal's structure and ground state.", "Another structure of this formula, one from the Materials Project in space group Pm-3m, lies 22 meV per atom below the crystal."]}, "run_times": {"this_property": ["r²SCAN single point with band energies, 8 runs (4 atoms, 9×9×9 k-mesh): from 6 s (bands at 45 k-points) to 14 s (bands at 320 k-points) on 4 vCPUs (AMD EPYC), summing to 78 s.", "r²SCAN single point with band energies (4 atoms, 9×9×9 k-mesh, bands at 1,540 k-points): 8 s on 16 vCPUs (AMD EPYC).", "BoltzTraP2, band interpolation and Boltzmann transport, 5 runs (4 atoms): from 14 s (5 bands, 104 irreducible k-points) to 51 s (5 bands, 1,540 irreducible k-points) on 4 vCPUs (AMD EPYC), summing to 2.0 min.", "Together these used 15 vCPU-minutes."]}}